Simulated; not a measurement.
{"formula": "Sr2Pd5Ga3", "space_group": "Ibam", "property": "electric field gradients and quadrupole couplings", "method": {"name": "r²SCAN", "program": "our DFT code", "known_error": "In our tests on 74 crystals, 83 quadrupole couplings of various elements lay typically 10% from the measured ones, and within 25% four times in five, though small ones can be far off."}, "notes": ["The gradients are for atoms at rest. Vzz is the tensor's principal value of largest size. A coupling is the size of eQVzz/h, for the isotope's tabulated quadrupole moment Q (Stone, IAEA, INDC(NDS)-0833, 2021). A site's number counts its element's sites in the structure's order."], "caution": "Some of these results are doubtful; see the notes after them.", "structure": {"cell": {"a": 9.982, "b": 13.031, "c": 6.131}, "sites": [["Sr", "8j", 0.2428, 0.3656, 0], ["Pd", "4a", 0, 0, 0.25], ["Pd", "8g", 0, 0.2273, 0.25], ["Pd", "8j", 0.1191, 0.6211, 0], ["Ga", "4b", 0.5, 0, 0.25], ["Ga", "8j", 0.1316, 0.1145, 0]], "relaxed_in": "r²SCAN", "starting_structure": "a calculated one from the Alexandria database"}, "values": {"sites": {"Sr": {"Vzz_1e21_V_per_m2": -2.05, "asymmetry": 0.41, "isotope": "87Sr", "quadrupole_coupling_size_MHz": 15.1, "highest_NQR_line_MHz": 2.48}, "Pd1": {"Vzz_1e21_V_per_m2": 7.43, "asymmetry": 0.35, "isotope": "105Pd", "quadrupole_coupling_size_MHz": 119, "highest_NQR_line_MHz": 34.8}, "Pd2": {"Vzz_1e21_V_per_m2": 8.64, "asymmetry": 0.1, "isotope": "105Pd", "quadrupole_coupling_size_MHz": 138, "highest_NQR_line_MHz": 41.3}, "Pd3": {"Vzz_1e21_V_per_m2": -5.51, "asymmetry": 0.26, "isotope": "105Pd", "quadrupole_coupling_size_MHz": 88.0, "highest_NQR_line_MHz": 26.1}, "Ga1": {"Vzz_1e21_V_per_m2": 2.79, "asymmetry": 0.22, "Vzz_axis": "along a", "isotope": "69Ga", "quadrupole_coupling_size_MHz": 11.5, "highest_NQR_line_MHz": 5.82}, "Ga2": {"Vzz_1e21_V_per_m2": -5.19, "asymmetry": 0.24, "Vzz_axis": "along a (towards a neighbouring Pd)", "isotope": "69Ga", "quadrupole_coupling_size_MHz": 21.4, "highest_NQR_line_MHz": 10.8}}}, "ground_state": {"method": "r²SCAN", "program": "our DFT code", "energy_above_hull_meV_per_atom": 73, "magnetic_order": "none"}, "notes_on_the_results": {"notes": ["At Ga1, a coarser mesh of k-points changes the gradient by 13%.", "By Löwdin's projections, Ga1's p orbital along the axis of Vzz holds 0.64 electrons, and the two across it 0.70 each on average; Ga2's p orbital along the axis of Vzz holds 0.81 electrons, and the two across it 0.69 each on average. These counts move charge from anions to cations, so they compare only between sites with like neighbours, and to about 0.03 electron. In our tests an imbalance of under 0.2 electron followed the gradient poorly.", "The gradient at Pd1, Pd2 and Pd3 is what is left of large parts that cancel. In our repeats of gradients over 0.3 × 10²¹ V/m² that passed our other checks, our DFT code's and VASP's sizes differed by over a quarter at 3 of 36 sites of Pd and 12 of 55 of Pt.", "At Sr, Pd1, Pd2 and Pd3, a coarser mesh of k-points may change the gradient by up to a quarter, or by 0.04 × 10²¹ V/m² where it is small."]}, "run_times": {"this_property": ["Our DFT code, r²SCAN single point with electric field gradients, 2 runs (20 atoms): 28 s (256 k-points) and 51 s (540 k-points) on 16 vCPUs (Intel Xeon).", "Our DFT code, r²SCAN single point (20 atoms, 256 k-points): 68 s on 16 vCPUs (Intel Xeon).", "Together these used 39 vCPU-minutes."]}}